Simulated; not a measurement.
{"series": "Core levels after adsorption of HfCl4 on α-Al₂O₃(0001)", "what_changes": "how the surface is ended", "about": "These values are gathered from the members' own records, and the series may have further members that aren't given here. A pair of members is compared in the methods that have both. The methods disagree on it if two put it in opposite orders, each by more than any stated margin, and it's otherwise too close to tell if one is within that margin. Signs are counted likewise. A percentage is null where the mean size is within the margin. Agreement between methods doesn't show that they're right.", "quantities": [{"quantity": "Hf 4f7/2 binding energy from the clean face's vacuum level, in eV", "methods_and_checks": ["Plane-wave PAW DFT in VASP 6.6.1, as the difference of total energies with and without a core hole, corrected on a surface for the hole's periodic images. Each functional takes the same structure, which r²SCAN+rVV10 in our DFT code relaxed, mostly from a learned potential's proposal. Each element's binding energies are tied to one measured line, so the functionals' agreement on their size shows little, and it's their changes between members that test them. The runs have a frozen core, and on our test molecules r²SCAN's 2p shifts of Al, Si, P and S were on average 6 to 7% larger than all-electron PySCF's, by up to 0.6 eV, and some metals' were off by as large a share or more. A small shift whose initial- and final-state parts nearly cancel can be off by a larger one. A member with unlike atoms of an element gives the sort that its note names. Unless the quantity names an element, that atom can be of another element from one member to the next, as the one that binds comes first. Outside metals each face has its own zero, its vacuum level, so a change of binding energy between faces includes that of their potentials, and spectra wouldn't show it as it stands. Members can differ in their site and coverage, and their own records have the known errors."], "members": [{"member": "bare α-Al₂O₃(0001)", "note": "4f7/2 of Hf in HfCl4, bonded to 4 Cl, and to 3 O of the surface; its sort is unchecked against measurements", "r²SCAN": 22.85, "HSE06": 22.85, "PBEsol": 22.4}, {"member": "hydroxylated α-Al₂O₃(0001), with 15.3 bridging OH per nm²", "note": "4f7/2 of Hf in HfCl4, bonded to 4 Cl, and to 3 O of the surface; its sort is unchecked against measurements", "r²SCAN": 21.34, "HSE06": 21.33, "PBEsol": 20.92}, {"member": "hydroxylated α-Al₂O₃(0001), with 5.1 terminal OH and 5.1 bridging OH per nm²", "note": "4f7/2 of Hf in HfCl4, bonded to 4 Cl, and to 2 O of the surface; its sort is unchecked against measurements", "r²SCAN": 23.62, "HSE06": 23.67, "PBEsol": 23.11}], "agreement": {"margin": 0.1, "all methods": {"on_each_member's_sign": {"agree": 3, "disagree": 0}, "on_each_pair's_order": {"agree": 3, "disagree": 0}}, "HSE06 against r²SCAN": {"on_each_member's_sign": {"agree": 3, "disagree": 0}, "on_each_pair's_order": {"agree": 3, "disagree": 0}, "mean_difference": 0.0133, "mean_absolute_difference_as_percent_of_the_mean_size": 0.1, "mean_absolute_difference_in_changes_between_members_as_percent_of_their_mean_size": 2.6}, "PBEsol against r²SCAN": {"on_each_member's_sign": {"agree": 3, "disagree": 0}, "on_each_pair's_order": {"agree": 3, "disagree": 0}, "mean_difference": -0.46, "mean_absolute_difference_as_percent_of_the_mean_size": 2.0, "mean_absolute_difference_in_changes_between_members_as_percent_of_their_mean_size": 3.9}}}, {"quantity": "shift from free HfCl4's Hf bonded to 4 Cl, in eV", "methods_and_checks": ["Plane-wave PAW DFT in VASP 6.6.1, as the difference of total energies with and without a core hole, corrected on a surface for the hole's periodic images. Each functional takes the same structure, which r²SCAN+rVV10 in our DFT code relaxed, mostly from a learned potential's proposal. Each element's binding energies are tied to one measured line, so the functionals' agreement on their size shows little, and it's their changes between members that test them. The runs have a frozen core, and on our test molecules r²SCAN's 2p shifts of Al, Si, P and S were on average 6 to 7% larger than all-electron PySCF's, by up to 0.6 eV, and some metals' were off by as large a share or more. A small shift whose initial- and final-state parts nearly cancel can be off by a larger one. A member with unlike atoms of an element gives the sort that its note names. Unless the quantity names an element, that atom can be of another element from one member to the next, as the one that binds comes first. Outside metals each face has its own zero, its vacuum level, so a change of binding energy between faces includes that of their potentials, and spectra wouldn't show it as it stands. Members can differ in their site and coverage, and their own records have the known errors."], "members": [{"member": "bare α-Al₂O₃(0001)", "note": "4f7/2 of Hf in HfCl4, bonded to 4 Cl, and to 3 O of the surface; counted from free HfCl4's Hf bonded to 4 Cl; its sort is unchecked against measurements", "r²SCAN": -1.42, "HSE06": -1.42, "PBEsol": -1.49}, {"member": "hydroxylated α-Al₂O₃(0001), with 15.3 bridging OH per nm²", "note": "4f7/2 of Hf in HfCl4, bonded to 4 Cl, and to 3 O of the surface; counted from free HfCl4's Hf bonded to 4 Cl; its sort is unchecked against measurements", "r²SCAN": -2.92, "HSE06": -2.94, "PBEsol": -2.97}, {"member": "hydroxylated α-Al₂O₃(0001), with 5.1 terminal OH and 5.1 bridging OH per nm²", "note": "4f7/2 of Hf in HfCl4, bonded to 4 Cl, and to 2 O of the surface; counted from free HfCl4's Hf bonded to 4 Cl; its sort is unchecked against measurements", "r²SCAN": -0.65, "HSE06": -0.6, "PBEsol": -0.78}], "agreement": {"margin": 0.1, "all methods": {"on_each_member's_sign": {"agree": 3, "disagree": 0}, "on_each_pair's_order": {"agree": 3, "disagree": 0}}, "HSE06 against r²SCAN": {"on_each_member's_sign": {"agree": 3, "disagree": 0}, "on_each_pair's_order": {"agree": 3, "disagree": 0}, "mean_difference": 0.01, "mean_absolute_difference_as_percent_of_the_mean_size": 1.4, "mean_absolute_difference_in_changes_between_members_as_percent_of_their_mean_size": 3.1}, "PBEsol against r²SCAN": {"on_each_member's_sign": {"agree": 3, "disagree": 0}, "on_each_pair's_order": {"agree": 3, "disagree": 0}, "mean_difference": -0.0833, "mean_absolute_difference_as_percent_of_the_mean_size": 5.0, "mean_absolute_difference_in_changes_between_members_as_percent_of_their_mean_size": 3.5}}}, {"quantity": "Cl 2p3/2 binding energy from the clean face's vacuum level, in eV", "methods_and_checks": ["Plane-wave PAW DFT in VASP 6.6.1, as the difference of total energies with and without a core hole, corrected on a surface for the hole's periodic images. Each functional takes the same structure, which r²SCAN+rVV10 in our DFT code relaxed, mostly from a learned potential's proposal. Each element's binding energies are tied to one measured line, so the functionals' agreement on their size shows little, and it's their changes between members that test them. The runs have a frozen core, and on our test molecules r²SCAN's 2p shifts of Al, Si, P and S were on average 6 to 7% larger than all-electron PySCF's, by up to 0.6 eV, and some metals' were off by as large a share or more. A small shift whose initial- and final-state parts nearly cancel can be off by a larger one. A member with unlike atoms of an element gives the sort that its note names. Unless the quantity names an element, that atom can be of another element from one member to the next, as the one that binds comes first. Outside metals each face has its own zero, its vacuum level, so a change of binding energy between faces includes that of their potentials, and spectra wouldn't show it as it stands. Members can differ in their site and coverage, and their own records have the known errors."], "members": [{"member": "bare α-Al₂O₃(0001)", "note": "2p3/2 of Cl in HfCl4, bonded to Hf, and to Al of the surface; the mean of 2 at 204.63 and 1 at 205.15 in r²SCAN; its sort is unchecked against measurements", "r²SCAN": 204.8, "HSE06": 204.8, "PBEsol": 204.8}, {"member": "hydroxylated α-Al₂O₃(0001), with 15.3 bridging OH per nm²", "note": "2p3/2 of Cl in HfCl4, bonded to Hf; its sort is unchecked against measurements", "r²SCAN": 202.12, "HSE06": 202.09, "PBEsol": 202.2}, {"member": "hydroxylated α-Al₂O₃(0001), with 5.1 terminal OH and 5.1 bridging OH per nm²", "note": "2p3/2 of Cl in HfCl4, bonded to Hf; the mean of 2 at 204.57 and 2 at 204.87 in r²SCAN; its sort is unchecked against measurements", "r²SCAN": 204.72, "HSE06": 204.75, "PBEsol": 204.68}], "agreement": {"margin": 0.1, "all methods": {"on_each_member's_sign": {"agree": 3, "disagree": 0}, "on_each_pair's_order": {"agree": 2, "disagree": 0, "too_close_to_tell": 1}}, "HSE06 against r²SCAN": {"on_each_member's_sign": {"agree": 3, "disagree": 0}, "on_each_pair's_order": {"agree": 2, "disagree": 0, "too_close_to_tell": 1}, "mean_difference": 0.0, "mean_absolute_difference_as_percent_of_the_mean_size": 0.0, "mean_absolute_difference_in_changes_between_members_as_percent_of_their_mean_size": 2.2}, "PBEsol against r²SCAN": {"on_each_member's_sign": {"agree": 3, "disagree": 0}, "on_each_pair's_order": {"agree": 2, "disagree": 0, "too_close_to_tell": 1}, "mean_difference": 0.0133, "mean_absolute_difference_as_percent_of_the_mean_size": 0.0, "mean_absolute_difference_in_changes_between_members_as_percent_of_their_mean_size": 4.5}}}, {"quantity": "shift from free HfCl4's Cl bonded to Hf, in eV", "methods_and_checks": ["Plane-wave PAW DFT in VASP 6.6.1, as the difference of total energies with and without a core hole, corrected on a surface for the hole's periodic images. Each functional takes the same structure, which r²SCAN+rVV10 in our DFT code relaxed, mostly from a learned potential's proposal. Each element's binding energies are tied to one measured line, so the functionals' agreement on their size shows little, and it's their changes between members that test them. The runs have a frozen core, and on our test molecules r²SCAN's 2p shifts of Al, Si, P and S were on average 6 to 7% larger than all-electron PySCF's, by up to 0.6 eV, and some metals' were off by as large a share or more. A small shift whose initial- and final-state parts nearly cancel can be off by a larger one. A member with unlike atoms of an element gives the sort that its note names. Unless the quantity names an element, that atom can be of another element from one member to the next, as the one that binds comes first. Outside metals each face has its own zero, its vacuum level, so a change of binding energy between faces includes that of their potentials, and spectra wouldn't show it as it stands. Members can differ in their site and coverage, and their own records have the known errors."], "members": [{"member": "bare α-Al₂O₃(0001)", "note": "2p3/2 of Cl in HfCl4, bonded to Hf, and to Al of the surface; the mean of 2 at -1.50 and 1 at -0.98 in r²SCAN; counted from free HfCl4's Cl bonded to Hf; its sort is unchecked against measurements", "r²SCAN": -1.33, "HSE06": -1.35, "PBEsol": -1.34}, {"member": "hydroxylated α-Al₂O₃(0001), with 15.3 bridging OH per nm²", "note": "2p3/2 of Cl in HfCl4, bonded to Hf; counted from free HfCl4's Cl bonded to Hf; its sort is unchecked against measurements", "r²SCAN": -4.01, "HSE06": -4.06, "PBEsol": -3.94}, {"member": "hydroxylated α-Al₂O₃(0001), with 5.1 terminal OH and 5.1 bridging OH per nm²", "note": "2p3/2 of Cl in HfCl4, bonded to Hf; the mean of 2 at -1.56 and 2 at -1.26 in r²SCAN; counted from free HfCl4's Cl bonded to Hf; its sort is unchecked against measurements", "r²SCAN": -1.41, "HSE06": -1.4, "PBEsol": -1.46}], "agreement": {"margin": 0.1, "all methods": {"on_each_member's_sign": {"agree": 3, "disagree": 0}, "on_each_pair's_order": {"agree": 2, "disagree": 0, "too_close_to_tell": 1}}, "HSE06 against r²SCAN": {"on_each_member's_sign": {"agree": 3, "disagree": 0}, "on_each_pair's_order": {"agree": 2, "disagree": 0, "too_close_to_tell": 1}, "mean_difference": -0.02, "mean_absolute_difference_as_percent_of_the_mean_size": 1.2, "mean_absolute_difference_in_changes_between_members_as_percent_of_their_mean_size": 2.2}, "PBEsol against r²SCAN": {"on_each_member's_sign": {"agree": 3, "disagree": 0}, "on_each_pair's_order": {"agree": 2, "disagree": 0, "too_close_to_tell": 1}, "mean_difference": 0.00333, "mean_absolute_difference_as_percent_of_the_mean_size": 1.9, "mean_absolute_difference_in_changes_between_members_as_percent_of_their_mean_size": 4.5}}}, {"quantity": "shift from the substrate's own line, of a surface atom that the species has changed, in eV", "methods_and_checks": ["Plane-wave PAW DFT in VASP 6.6.1, as the difference of total energies with and without a core hole, corrected on a surface for the hole's periodic images. Each functional takes the same structure, which r²SCAN+rVV10 in our DFT code relaxed, mostly from a learned potential's proposal. Each element's binding energies are tied to one measured line, so the functionals' agreement on their size shows little, and it's their changes between members that test them. The runs have a frozen core, and on our test molecules r²SCAN's 2p shifts of Al, Si, P and S were on average 6 to 7% larger than all-electron PySCF's, by up to 0.6 eV, and some metals' were off by as large a share or more. A small shift whose initial- and final-state parts nearly cancel can be off by a larger one. A member with unlike atoms of an element gives the sort that its note names. Unless the quantity names an element, that atom can be of another element from one member to the next, as the one that binds comes first. Outside metals each face has its own zero, its vacuum level, so a change of binding energy between faces includes that of their potentials, and spectra wouldn't show it as it stands. Members can differ in their site and coverage, and their own records have the known errors."], "members": [{"member": "bare α-Al₂O₃(0001)", "note": "1s of surface O bonded to 3 Al, and to Hf of the species; its sort is unchecked against measurements", "r²SCAN": 1.13, "HSE06": 1.18, "PBEsol": 1.08}, {"member": "hydroxylated α-Al₂O₃(0001), with 15.3 bridging OH per nm²", "note": "1s of surface O bonded to H and 2 Al, and to Hf of the species; its sort is unchecked against measurements", "r²SCAN": 1.91, "HSE06": 1.95, "PBEsol": 1.78}, {"member": "hydroxylated α-Al₂O₃(0001), with 5.1 terminal OH and 5.1 bridging OH per nm²", "note": "1s of surface O bonded to H and Al, and to Hf of the species; its sort is unchecked against measurements", "r²SCAN": 1.97, "HSE06": 2.0, "PBEsol": 1.84}], "agreement": {"margin": 0.1, "all methods": {"on_each_member's_sign": {"agree": 3, "disagree": 0}, "on_each_pair's_order": {"agree": 2, "disagree": 0, "too_close_to_tell": 1}}, "HSE06 against r²SCAN": {"on_each_member's_sign": {"agree": 3, "disagree": 0}, "on_each_pair's_order": {"agree": 2, "disagree": 0, "too_close_to_tell": 1}, "mean_difference": 0.04, "mean_absolute_difference_as_percent_of_the_mean_size": 2.4, "mean_absolute_difference_in_changes_between_members_as_percent_of_their_mean_size": 2.4}, "PBEsol against r²SCAN": {"on_each_member's_sign": {"agree": 3, "disagree": 0}, "on_each_pair's_order": {"agree": 2, "disagree": 0, "too_close_to_tell": 1}, "mean_difference": -0.103, "mean_absolute_difference_as_percent_of_the_mean_size": 6.2, "mean_absolute_difference_in_changes_between_members_as_percent_of_their_mean_size": 9.5}}}]}